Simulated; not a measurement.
{"material": "monolayer GeSe on VSe₂", "family": "contacts to monolayer semiconductors", "design": {"channel": "GeSe", "contact": "VSe2", "face": null}, "system": "monolayer GeSe on VSe₂", "channel": "GeSe", "contact": "VSe₂", "contact_structure": "1T", "contact_face": "(0001)", "method": "One unstrained sheet on a slab of the contact, relaxed in r²SCAN+rVV10 by our DFT code, with 0.1 eV of Gaussian smearing, from a structure that the learned potential PET-MAD had chosen and relaxed. The free sheet's HSE06 band edges, with spin–orbit shifts from r²SCAN in VASP, are placed by the electrostatic potential at the sheet's innermost atoms. The values are the cells' weighted mean.", "check_against_measurements": {"summary": "Against published spectra of 18 monolayers on clean conductors (such as those of Bruix et al.), hole barriers were 0.20 eV off (root mean square, and 0.64 at worst), and the change from one channel to another 0.13 eV off, while three monolayer transistors' electron barriers (Xing et al. and Liu et al.) were 0.16 to 0.63 eV under the calculated ones. The change from one contact to another is much less sure: in those spectra it was 0.23 eV off, no better than predicting no change (0.20), and in devices, mostly of thicker flakes that were calculated as one sheet, it was 0.34 eV off against 0.42, a gain that rests on one laboratory's series, with only 5 of 14 large calculated changes measured at half their size or more. One more measured contact gave no result, as its relaxation didn't settle. A later comparison, with one spectrum each of MoSSe, WSSe, PtTe₂, phosphorene, arsenene and PbI₂ (such as that of Sakano et al.), was worse: their hole barriers were 0.38 eV off (0.73 for phosphorene), and a change of channel 0.41 eV, against 0.73 for predicting none. Beyond those, only the dichalcogenides of Mo and W, PtSe₂, InSe and GaSe were compared. The other properties, the metallic compounds and most of the other contacts weren't.", "properties": {"electron barrier": {"bar": "missed, with an error of 0.23 eV in a change of contact in spectra, against 0.20 for predicting no change, though it met the bar in devices and, over all the spectra, for a change of channel", "least_change_taken_as_resolved": "0.45 eV"}, "hole barrier": {"bar": "missed, with an error of 0.23 eV in a change of contact in spectra, against 0.20 for predicting no change, though it met the bar in devices and, over all the spectra, for a change of channel", "least_change_taken_as_resolved": "0.45 eV"}}, "failed": {"a barrier's change between two contacts, against spectra": "an error in a change of 0.23 eV, against a bar of 0.40 and 0.20 for predicting no change, though it beat that against devices"}}, "limits": "This is an ideal, clean and static contact to an undoped sheet, unlike a metal that is evaporated straight onto one. The free sheet's edges are moved rigidly, which leaves out the contact's screening of the gap and the mixing of their states. Barriers read from transistors can be far lower. Only pure Fe, Co and Ni have spin, and no charge density wave is looked for, though a contact's free top layer can relax into one. The sheet can shift one thin slab's work function by up to about 0.3 eV.", "definitions": "The electron barrier is the sheet's conduction edge less the Fermi level, and the hole barrier the Fermi level less its valence edge. The spacing is between the two facing planes of atoms. The work of separation parts the two without letting either relax.", "free_sheet": {"structure": "puckered", "lattice_A": [3.768, 4.628], "ionisation_energy_eV": 5.114, "electron_affinity_eV": 3.244}, "values": {"electron_barrier_eV": 1.681, "hole_barrier_eV": 0.189, "work_function_of_slab_underside_eV": 5.236, "vacuum_level_change_on_adding_sheet_eV": -0.242, "rigid_work_of_separation_J_per_m2": 0.374, "spacing_between_outer_planes_A": 3.208}, "cells": [{"contact_thickness": "2 layers", "contact_strains": [0.0173, -0.0096], "area_A2": 87.2, "weight": 1, "values": {"electron_barrier_eV": 1.681, "hole_barrier_eV": 0.189, "work_function_of_slab_underside_eV": 5.236, "vacuum_level_change_on_adding_sheet_eV": -0.242, "rigid_work_of_separation_J_per_m2": 0.374, "spacing_between_outer_planes_A": 3.208}, "largest_force_eV_per_A": 0.019, "structure_from_learned_potential": {"cell_A": [[-7.537, 4.628, 0.0], [-3.768, -9.256, 0.0], [0.0, 0.0, 29.199]], "symbols": ["Ge", "Ge", "Se", "Se", "Ge", "Ge", "Se", "Se", "Ge", "Ge", "Se", "Se", "Ge", "Ge", "Se", "Se", "Ge", "Ge", "Se", "Se", "Se", "Se", "Se", "Se", "Se", "Se", "Se", "Se", "Se", "V", "V", "V", "V", "V", "V", "V", "V", "V", "Se", "Se", "Se", "Se", "Se", "Se", "Se", "Se", "Se", "Se", "Se", "Se", "Se", "Se", "Se", "Se", "Se", "Se", "V", "V", "V", "V", "V", "V", "V", "V", "V", "Se", "Se", "Se", "Se", "Se", "Se", "Se", "Se", "Se"], "positions_A": [[-14.439, -8.295, 19.564], [-12.553, -5.981, 22.18], [-14.436, -7.711, 22.025], [-12.558, -5.416, 19.715], [-14.457, -3.708, 19.516], [-12.569, -1.349, 22.168], [-14.448, -3.073, 21.972], [-12.559, -0.758, 19.705], [-10.68, -8.341, 19.528], [-8.795, -5.979, 22.162], [-10.672, -7.708, 21.98], [-8.788, -5.382, 19.704], [-10.685, -3.665, 19.546], [-8.795, -1.352, 22.196], [-10.681, -3.073, 22.012], [-8.795, -0.799, 19.722], [-6.908, -3.638, 19.576], [-5.017, -1.352, 22.199], [-6.904, -3.079, 22.044], [-5.024, -0.817, 19.724], [-2.519, -6.207, 16.347], [-5.86, -6.723, 16.339], [-1.257, -3.12, 16.36], [-4.611, -3.631, 16.353], [-7.951, -4.146, 16.343], [0.01, -0.03, 16.342], [-3.345, -0.544, 16.351], [-6.704, -1.062, 16.356], [-5.437, 2.018, 16.349], [-2.791, -4.305, 14.806], [-6.133, -4.824, 14.795], [-1.532, -1.227, 14.806], [-4.89, -1.732, 14.805], [-8.236, -2.242, 14.798], [-4.04, -7.389, 14.79], [-3.622, 1.348, 14.794], [-6.977, 0.835, 14.808], [-9.479, -5.345, 14.799], [-4.322, -5.492, 13.253], [-7.671, -6.012, 13.251], [-3.068, -2.41, 13.264], [-6.417, -2.923, 13.258], [-9.763, -3.442, 13.254], [-1.808, 0.669, 13.254], [-5.163, 0.159, 13.259], [-8.512, -0.35, 13.26], [-7.254, 2.728, 13.261], [-2.512, -6.17, 10.097], [-5.862, -6.685, 10.097], [-1.256, -3.085, 10.097], [-4.606, -3.599, 10.097], [-7.955, -4.114, 10.097], [0.0, 0.0, 10.097], [-3.35, -0.514, 10.097], [-6.699, -1.028, 10.097], [-5.443, 2.057, 10.097], [-2.791, -4.285, 8.553], [-6.141, -4.799, 8.553], [-1.535, -1.2, 8.553], [-4.885, -1.714, 8.553], [-8.234, -2.228, 8.553], [-4.047, -7.37, 8.553], [-3.629, 1.371, 8.553], [-6.978, 0.857, 8.553], [-9.491, -5.314, 8.553], [-4.327, -5.485, 7.0], [-7.676, -5.999, 7.0], [-3.07, -2.4, 7.0], [-6.42, -2.914, 7.0], [-9.77, -3.428, 7.0], [-1.814, 0.686, 7.0], [-5.164, 0.171, 7.0], [-8.514, -0.343, 7.0], [-7.258, 2.742, 7.0]]}, "structure_after_dft": {"cell_A": [[-7.537, 4.628, 0.0], [-3.768, -9.256, 0.0], [0.0, 0.0, 29.199]], "symbols": ["Ge", "Ge", "Se", "Se", "Ge", "Ge", "Se", "Se", "Ge", "Ge", "Se", "Se", "Ge", "Ge", "Se", "Se", "Ge", "Ge", "Se", "Se", "Se", "Se", "Se", "Se", "Se", "Se", "Se", "Se", "Se", "V", "V", "V", "V", "V", "V", "V", "V", "V", "Se", "Se", "Se", "Se", "Se", "Se", "Se", "Se", "Se", "Se", "Se", "Se", "Se", "Se", "Se", "Se", "Se", "Se", "V", "V", "V", "V", "V", "V", "V", "V", "V", "Se", "Se", "Se", "Se", "Se", "Se", "Se", "Se", "Se"], "positions_A": [[-14.406, -8.262, 19.482], [-12.53, -5.955, 22.104], [-14.413, -7.687, 21.957], [-12.535, -5.399, 19.64], [-14.42, -3.669, 19.467], [-12.53, -1.325, 22.078], [-14.414, -3.048, 21.935], [-12.521, -0.744, 19.615], [-10.642, -8.28, 19.478], [-8.761, -5.95, 22.087], [-10.644, -7.679, 21.948], [-8.76, -5.384, 19.623], [-10.652, -3.66, 19.466], [-8.763, -1.333, 22.09], [-10.648, -3.052, 21.94], [-8.758, -0.752, 19.629], [-6.876, -3.642, 19.473], [-4.995, -1.335, 22.108], [-6.88, -3.06, 21.951], [-4.998, -0.77, 19.647], [-2.542, -6.224, 16.348], [-5.882, -6.745, 16.338], [-1.273, -3.137, 16.358], [-4.632, -3.645, 16.349], [-7.977, -4.164, 16.327], [-0.012, -0.055, 16.324], [-3.364, -0.566, 16.344], [-6.725, -1.078, 16.357], [-5.454, 1.996, 16.346], [-2.818, -4.317, 14.798], [-6.161, -4.844, 14.79], [-1.567, -1.258, 14.786], [-4.921, -1.746, 14.793], [-8.26, -2.251, 14.79], [-4.059, -7.405, 14.779], [-3.637, 1.324, 14.776], [-6.999, 0.817, 14.789], [-9.51, -5.378, 14.782], [-4.344, -5.51, 13.247], [-7.69, -6.033, 13.242], [-3.097, -2.432, 13.249], [-6.443, -2.942, 13.252], [-9.786, -3.462, 13.249], [-1.83, 0.646, 13.243], [-5.187, 0.137, 13.245], [-8.538, -0.368, 13.25], [-7.278, 2.704, 13.243], [-2.512, -6.17, 10.168], [-5.862, -6.685, 10.168], [-1.256, -3.085, 10.168], [-4.606, -3.599, 10.168], [-7.955, -4.114, 10.168], [0.0, 0.0, 10.168], [-3.35, -0.514, 10.168], [-6.699, -1.028, 10.168], [-5.443, 2.057, 10.168], [-2.791, -4.285, 8.629], [-6.141, -4.799, 8.629], [-1.535, -1.2, 8.629], [-4.885, -1.714, 8.629], [-8.234, -2.228, 8.629], [-4.047, -7.37, 8.629], [-3.629, 1.371, 8.629], [-6.978, 0.857, 8.629], [-9.491, -5.314, 8.629], [-4.327, -5.485, 7.07], [-7.676, -5.999, 7.07], [-3.07, -2.4, 7.07], [-6.42, -2.914, 7.07], [-9.77, -3.428, 7.07], [-1.814, 0.686, 7.07], [-5.164, 0.171, 7.07], [-8.514, -0.343, 7.07], [-7.258, 2.742, 7.07]]}}], "notes_on_the_results": {"notes": ["in the slab's own method the sheet's valence edge lies at −0.06 eV from the Fermi level, so with 0.1 eV of smearing holes enter that band and hold the Fermi level there; the hole barrier uses HSE06's edge with its spin–orbit shift, which lies at −0.13 eV from that one"]}, "run_times": ["starting structure from the learned potential PET-MAD (74 atoms): 40 s on 16 vCPUs (AMD EPYC).", "r²SCAN+rVV10 relaxation in our DFT code (74 atoms): 324 s on 16 vCPUs (AMD EPYC).", "r²SCAN+rVV10 single point in our DFT code (74 atoms): 109 s on 60 vCPUs (Intel Xeon).", "r²SCAN+rVV10 single points on the whole and its two parts in our DFT code (74 atoms): 148 s on 16 vCPUs (AMD EPYC)."]}